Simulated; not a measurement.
{"formula": "MnSnS4", "space_group": "P2/m", "property": "effective masses", "method": {"name": "r²SCAN+rVV10 without spin–orbit coupling or phonons, as the bare bands' conductivity masses, averaged over each edge's carriers at 300 K", "program": "The DFT code and BoltzTraP2 26.3.1", "known_error": "We have no test on magnets, whose masses depend strongly on the functional."}, "notes": ["The layers lie in the ab plane.", "A carrier's mass is the harmonic mean over directions.", "The distance to the next band is the least at one k-point, among the states within 0.1 eV of the edge.", "The moments are held in their order, which a real crystal may have lost at 300 K. Another order, even of nearly the same energy, can halve or double a heavy mass.", "Values are capped at 50 mₑ. A heavier mass is only rough, and the interpolation's noise can make it far too light.", "The remaining notes are on the crystal's structure and ground state.", "Without a U, the gap in r²SCAN+rVV10 of a compound with moments on an open d shell can be several times too narrow.", "r²SCAN+rVV10 can choose the wrong magnetic order, or give one to a crystal that really has none."], "caution": "Some of these results are doubtful; see the notes after them.", "structure": {"cell": {"a": 6.118, "b": 3.535, "c": 5.741, "beta": 90.24}, "sites": [["Mn", "1a", 0, 0, 0], ["Sn", "1e", 0.5, 0.5, 0], ["S", "2m", 0.3141, 0, 0.2472], ["S", "2n", 0.1447, 0.5, 0.7681]], "relaxed_in": "r²SCAN+rVV10", "starting_structure": "a calculated one from the Alexandria database"}, "values": {"electron_mass_mₑ": 0.71, "electron_masses_by_direction_mₑ": {"at 13° from a": 0.42, "along b": 0.79, "at 13° from the normal to the ab plane": 1.7}, "electron_mass_within_layers_mₑ": 0.57, "electron_density_of_states_mass_mₑ": 0.82, "effective_density_of_conduction_states_at_300_K_per_cm3": 1.9e+19, "distance_to_the_next_conduction_band_of_its_spin_eV": 0.3, "hole_mass_mₑ": 1.0, "hole_masses_by_direction_mₑ": {"along c": 0.4, "along b": 2.4, "along a": "over 50"}, "hole_mass_within_layers_mₑ": 4.6, "hole_density_of_states_mass_mₑ": 2.4, "effective_density_of_valence_states_at_300_K_per_cm3": 9.5e+19, "distance_to_the_next_valence_band_of_its_spin_eV": 0.15}, "ground_state": {"method": "r²SCAN+rVV10", "program": "dft", "energy_above_hull_meV_per_atom": 46, "magnetic_order": "antiferromagnetic"}, "notes_on_the_results": {"notes": ["Holes: 0.40 mₑ along c, 2.35 along b and 92 along a, with a harmonic mean of 1.01. Within the layers the mass runs from 2.35 mₑ along b to 92 along a, with a harmonic mean of 4.57, or 4.48 with the heavier counted as 50. Their density-of-states mass, with all bands and valleys, is 2.43 mₑ. At the edge's own wavevector, the next band of its spin lies 0.19 eV lower. Among the states within 0.1 eV of the edge, that vertical distance falls to about 0.15 eV.", "The gap of these bands, 0.45 eV, is well under HSE06's, 0.83, but HSE06 can overstate the gaps of such compounds, so either may be the nearer.", "The real crystal may be a metal, without these band edges.", "The magnetic cell is twice as large as the crystal's primitive cell. That folds the bands, so the next band can be the same one, brought from another wavevector."]}, "run_times": {"this_property": ["r²SCAN+rVV10 single point with band energies, 6 runs (12 atoms, 336 k-points, spin-polarised): from 17 s (bands at 65 k-points) to 45 s (bands at 320 k-points) on 16 vCPUs (AMD EPYC), summing to 3.4 min.", "BoltzTraP2, band interpolation and Boltzmann transport (12 atoms, 14 bands, 676 irreducible k-points): 30 s on 4 vCPUs (Intel Xeon).", "Together these used 56 vCPU-minutes."]}}